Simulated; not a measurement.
{"material": "amorphous SiO₂/largely crystalline HfO₂ with an oxide layer of 75% Sc and 25% Mo", "family": "dipole layers between amorphous silica and largely crystalline hafnia", "design": {"dopant": "Sc", "codopant": "Mo", "share": 25}, "added_cations_1e14_per_cm2": {"Mo": 1.81, "Sc": 5.44}, "method": "Learned potentials made this structure. NEP89 quenched the two films, and PET-MAD relaxed them, and then, with every mass set to 25 u, melted the middle of the stack at 5000 K, held it at 3200 K for 4.5 ps, cooled it to 1400 K in 9 ps and then to 100 K, and relaxed it. r²SCAN at 500 eV (PAW, Γ point, dipole correction) then relaxed it for up to 12 steps, towards 0.12 eV/Å. Atoms tagged 0 stayed where the potentials put them, and those tagged 2 moved as one body. The undoped stacks' and crystalline oxides' values were calculated beforehand in the DFT code, with the same PAW files. A threshold shift is the vacuum step of a blank, which is the same stack with a layer of HfO₂, less this stack's.", "check_against_measurements": "This method missed its check: for six elements, differences between mean shifts were 0.32 V off, where 0.25 was allowed and predicting no change gives 0.44. That supports a large change's direction, and not its size. The other quantities are unchecked. No measured shift was compared for Mo. Measured with Sc alone, in other stacks: −0.05 V for a whole film of its oxide, with fixed charge taken out (Adachi et al., ECS Transactions 11(4), 157, 2007).", "limits": "There is no silicon channel, gate metal or fixed charge, and the layer was put at the interface by hand. The potentials have no explicit long-range electrostatics. PET-MAD's energies favour large dipoles more than r²SCAN's do, so it probably exaggerates differences between layers. The slab's free faces can set its gap. The melt's height is fixed by an assumed volume for each oxide, which the added thickness mostly repeats.", "note": "This is one small glass. Its step scatters from glass to glass by 0.6 to 1.2 V, depending on the layer, so only the mean of many is a prediction. A state's shares are as the DFT code divides it among the atoms, and another division would give other shares.", "zero_of_the_shifts": "The blank only adds HfO₂ to HfO₂, which should shift nothing, yet its vacuum step lies 0.26 ± 0.05 V from that of the stack with no layer, for an unknown cause. So the zero of these shifts is unsure by about that much, and those from the blank were mostly more negative than the measured ones. This layer's mean shift is negative from the blank and positive from the stack with no layer, so the calculation doesn't show which way it moves a threshold.", "threshold_shift_of_all_cells_V": {"mean": -0.052, "standard_error": 0.078, "cells": 125, "mean_from_the_stack_with_no_layer": 0.204}, "r2SCAN": {"vacuum_step_hafnia_less_silica_eV": -1.094, "slab_gap_eV": 2.11, "highest_filled_state_shares": {"Si": 0.0, "O": 0.92, "Hf": 0.04, "Sc": 0.03, "Mo": 0.0}, "lowest_empty_state_shares": {"Si": 0.0, "O": 0.37, "Hf": 0.02, "Sc": 0.02, "Mo": 0.59}, "threshold_shift_V": -0.689, "largest_force_left_eV_per_angstrom": 0.088, "dopants": {"Mo": {"effective_coordination_number": 4.36, "oxygen_bond_angstrom": 1.823, "share_of_its_oxygens_on_Si": 0.0, "share_of_its_oxygens_on_Hf": 0.44}, "Sc": {"effective_coordination_number": 4.74, "oxygen_bond_angstrom": 2.055, "share_of_its_oxygens_on_Si": 0.35, "share_of_its_oxygens_on_Hf": 0.43}}, "Si_O_Si_bridges": 44, "oxygens_on_one_Si": 8, "O_O_bonds": 0}, "structure_from_the_learned_potentials": {"cell_angstrom": [10.5, 10.5, 29.0], "elements": "Si Si Si O O Si O Si O O O O O Si O Si O Si O O O Si O O Si O O O O O Si Si Si O Si Si O Si O O O O Si O Si O O O O O Si Si O O O Si Si O O O Si O O Si O O O O O O O O O O Hf O Hf Hf Hf O O Hf O O O O O O Hf Hf O Hf Hf O O Hf Hf O O Hf Hf Hf O O O Hf O Hf O Hf Hf O O O O O Hf O O Hf O O O O O O O O O O Hf O O O O O Hf O O Hf O O O Hf Sc O O Mo O O Sc O Sc O O O O Mo Sc O O Sc Sc O O O O", "tags": "01111111100001010101110111110010001100111110011111000000000100001001011121112222112112211221212212122121211122121112112211112121121122212122222111111111111111111111111", "positions_angstrom": [[6.223, 4.49, 6.524], [6.125, 4.481, 9.621], [8.441, 3.228, 11.128], [3.396, 2.322, 12.038], [8.82, 6.528, 12.663], [1.659, 5.614, 10.652], [0.929, 4.966, 9.372], [10.354, 7.035, 12.502], [0.706, 5.741, 11.97], [4.187, 0.811, 5.874], [7.568, 8.087, 5.976], [6.368, 3.982, 8.052], [7.666, 4.291, 5.777], [4.909, 5.392, 13.532], [9.73, 7.758, 7.457], [7.71, 0.441, 11.616], [4.166, 2.169, 8.068], [7.776, 10.044, 14.473], [9.373, 4.705, 7.711], [6.998, 0.394, 13.2], [4.182, 10.333, 12.856], [3.856, 9.846, 11.327], [4.89, 8.663, 6.329], [3.099, 8.349, 14.469], [7.383, 7.095, 13.182], [5.417, 5.938, 9.976], [4.542, 8.468, 10.779], [6.918, 9.875, 10.65], [3.679, 10.112, 8.168], [10.27, 10.38, 7.184], [6.951, 9.516, 9.03], [9.988, 9.17, 8.198], [6.169, 7.696, 6.785], [6.127, 0.39, 8.349], [5.218, 7.055, 11.166], [4.026, 3.627, 11.395], [9.416, 6.224, 5.427], [9.2, 7.764, 5.922], [9.619, 3.187, 9.975], [2.898, 4.685, 11.035], [2.276, 9.632, 11.049], [0.086, 8.172, 11.326], [1.363, 8.514, 10.333], [8.571, 9.499, 8.875], [10.389, 3.931, 8.724], [4.352, 6.442, 12.418], [7.366, 1.956, 11.1], [7.464, 4.426, 10.558], [2.148, 7.091, 10.201], [7.42, 10.208, 16.015], [9.216, 4.729, 6.081], [3.746, 9.859, 6.547], [6.428, 7.874, 8.408], [5.076, 3.48, 5.919], [2.205, 9.547, 6.007], [0.645, 10.102, 5.851], [0.906, 2.618, 6.182], [0.977, 9.071, 8.818], [0.717, 1.18, 5.379], [5.026, 3.405, 10.157], [3.995, 2.358, 6.448], [5.842, 6.102, 6.486], [2.51, 2.918, 6.056], [4.596, 0.791, 8.83], [4.414, 0.591, 10.41], [0.59, 2.769, 7.802], [10.373, 3.712, 5.505], [1.63, 7.138, 16.284], [10.183, 8.895, 5.156], [6.389, 6.0, 13.957], [9.295, 0.356, 11.714], [5.138, 3.989, 12.646], [9.794, 4.548, 22.022], [4.573, 0.653, 20.217], [7.908, 4.292, 18.006], [9.12, 5.903, 15.152], [1.045, 0.414, 22.315], [6.294, 8.322, 23.412], [2.79, 3.075, 23.414], [6.294, 9.796, 22.022], [6.115, 3.352, 17.988], [9.76, 1.912, 19.631], [6.294, 1.823, 21.829], [1.022, 0.667, 20.158], [4.517, 8.397, 19.971], [4.542, 1.779, 23.787], [1.044, 1.784, 23.787], [7.965, 3.136, 19.727], [6.241, 2.059, 19.681], [9.794, 3.077, 23.414], [2.795, 9.798, 22.028], [9.79, 7.159, 19.764], [6.291, 3.074, 23.414], [9.925, 6.091, 17.899], [1.044, 7.032, 23.788], [9.797, 8.326, 23.416], [2.805, 1.917, 19.767], [2.794, 1.826, 21.829], [9.857, 3.464, 18.259], [4.544, 0.412, 22.314], [4.542, 5.66, 22.307], [7.824, 10.035, 18.044], [6.297, 7.072, 21.825], [6.399, 5.824, 18.193], [8.04, 1.779, 23.785], [2.463, 3.56, 15.347], [0.921, 8.378, 19.515], [2.752, 7.288, 19.717], [8.045, 7.029, 23.781], [1.043, 5.665, 22.311], [6.388, 7.263, 19.626], [1.04, 4.226, 23.84], [1.267, 3.162, 19.714], [0.971, 5.843, 20.128], [2.881, 0.647, 18.261], [4.542, 4.22, 23.835], [1.1, 4.563, 18.304], [0.757, 4.728, 16.085], [9.8, 1.828, 21.83], [2.795, 8.324, 23.414], [2.931, 8.538, 18.06], [9.754, 0.452, 18.149], [4.391, 3.224, 19.774], [7.998, 0.659, 20.083], [8.042, 4.221, 23.836], [8.095, 5.983, 20.173], [9.796, 9.798, 22.027], [6.225, 8.675, 18.159], [2.809, 5.81, 18.372], [6.293, 4.546, 22.022], [4.573, 9.862, 18.519], [1.592, 9.966, 16.188], [4.545, 7.027, 23.781], [2.793, 7.075, 21.827], [9.805, 7.078, 21.828], [4.655, 5.895, 20.126], [8.043, 5.66, 22.31], [8.354, 8.448, 19.304], [2.791, 4.548, 22.025], [8.044, 0.41, 22.314], [4.546, 9.469, 23.839], [8.043, 9.47, 23.84], [1.046, 9.474, 23.844], [4.608, 4.73, 18.43], [4.866, 1.717, 13.172], [7.646, 8.461, 14.031], [4.507, 6.747, 16.395], [10.357, 6.702, 16.128], [6.179, 0.703, 18.21], [4.317, 9.64, 16.318], [10.434, 1.334, 13.05], [1.35, 0.085, 13.594], [0.321, 9.399, 14.816], [9.113, 3.21, 12.633], [3.766, 4.907, 14.583], [2.816, 3.547, 17.329], [8.28, 3.654, 16.166], [3.388, 8.02, 16.179], [1.169, 10.025, 18.265], [9.308, 0.143, 14.359], [6.66, 7.418, 11.78], [3.003, 10.497, 14.746], [9.584, 3.913, 14.804], [9.72, 8.336, 16.434], [0.799, 2.766, 14.42], [0.311, 7.542, 13.983], [3.72, 1.939, 14.787]]}, "structure_after_r2SCAN": {"cell_angstrom": [10.5, 10.5, 29.0], "elements": "Si Si Si O O Si O Si O O O O O Si O Si O Si O O O Si O O Si O O O O O Si Si Si O Si Si O Si O O O O Si O Si O O O O O Si Si O O O Si Si O O O Si O O Si O O O O O O O O O O Hf O Hf Hf Hf O O Hf O O O O O O Hf Hf O Hf Hf O O Hf Hf O O Hf Hf Hf O O O Hf O Hf O Hf Hf O O O O O Hf O O Hf O O O O O O O O O O Hf O O O O O Hf O O Hf O O O Hf Sc O O Mo O O Sc O Sc O O O O Mo Sc O O Sc Sc O O O O", "tags": "01111111100001010101110111110010001100111110011111000000000100001001011121112222112112211221212212122121211122121112112211112121121122212122222111111111111111111111111", "positions_angstrom": [[6.223, 4.49, 6.524], [6.119, 4.434, 9.601], [8.428, 3.193, 11.066], [3.418, 2.279, 12.026], [8.846, 6.396, 12.383], [1.741, 5.562, 10.555], [0.977, 4.955, 9.284], [10.37, 6.905, 12.325], [0.774, 5.638, 11.858], [4.187, 0.811, 5.874], [7.568, 8.087, 5.976], [6.368, 3.982, 8.052], [7.666, 4.291, 5.777], [5.002, 5.299, 13.418], [9.73, 7.758, 7.457], [7.734, 0.4, 11.466], [4.166, 2.169, 8.068], [7.865, 9.952, 14.226], [9.373, 4.705, 7.711], [7.042, 0.335, 13.039], [4.264, 10.232, 12.762], [3.894, 9.771, 11.247], [4.89, 8.663, 6.329], [3.075, 8.19, 14.081], [7.452, 6.992, 12.964], [5.375, 5.873, 9.875], [4.548, 8.401, 10.674], [6.875, 9.822, 10.599], [3.679, 10.112, 8.168], [10.27, 10.38, 7.184], [6.945, 9.496, 8.99], [9.988, 9.17, 8.198], [6.169, 7.696, 6.785], [6.127, 0.39, 8.349], [5.216, 6.987, 11.062], [4.066, 3.549, 11.339], [9.416, 6.224, 5.427], [9.2, 7.764, 5.922], [9.637, 3.185, 9.958], [2.961, 4.615, 10.934], [2.315, 9.584, 10.977], [0.12, 8.09, 11.222], [1.41, 8.46, 10.274], [8.571, 9.499, 8.875], [10.389, 3.931, 8.724], [4.399, 6.359, 12.335], [7.372, 1.918, 10.984], [7.456, 4.406, 10.536], [2.213, 7.05, 10.124], [7.513, 10.029, 15.754], [9.216, 4.729, 6.081], [3.746, 9.859, 6.547], [6.428, 7.874, 8.408], [5.076, 3.48, 5.919], [2.205, 9.547, 6.007], [0.645, 10.102, 5.851], [0.906, 2.618, 6.182], [0.977, 9.071, 8.818], [0.717, 1.18, 5.379], [5.062, 3.308, 10.107], [3.995, 2.358, 6.448], [5.842, 6.102, 6.486], [2.51, 2.918, 6.056], [4.596, 0.791, 8.83], [4.431, 0.57, 10.403], [0.59, 2.769, 7.802], [10.373, 3.712, 5.505], [1.723, 6.851, 15.912], [10.183, 8.895, 5.156], [6.493, 5.913, 13.782], [9.316, 0.288, 11.477], [5.237, 3.91, 12.521], [9.895, 4.169, 21.582], [4.655, 0.316, 19.792], [7.997, 4.045, 17.721], [9.245, 5.657, 14.806], [1.146, 0.034, 21.875], [6.395, 7.942, 22.972], [2.891, 2.696, 22.975], [6.395, 9.416, 21.583], [6.221, 3.058, 17.653], [9.882, 1.606, 19.212], [6.394, 1.444, 21.39], [1.142, 0.314, 19.735], [4.63, 8.055, 19.54], [4.643, 1.399, 23.348], [1.145, 1.404, 23.348], [8.084, 2.771, 19.349], [6.328, 1.739, 19.282], [9.895, 2.698, 22.975], [2.896, 9.419, 21.589], [9.886, 6.838, 19.355], [6.392, 2.694, 22.974], [9.998, 5.789, 17.534], [1.145, 6.652, 23.348], [9.898, 7.947, 22.976], [2.895, 1.602, 19.336], [2.895, 1.446, 21.389], [9.949, 3.154, 17.844], [4.644, 0.032, 21.874], [4.642, 5.28, 21.868], [7.943, 9.728, 17.75], [6.398, 6.692, 21.386], [6.419, 5.536, 17.759], [8.141, 1.399, 23.346], [2.53, 3.348, 15.061], [1.024, 8.024, 19.13], [2.872, 6.954, 19.286], [8.146, 6.649, 23.341], [1.144, 5.285, 21.872], [6.476, 6.943, 19.194], [1.141, 3.846, 23.401], [1.315, 2.812, 19.342], [1.079, 5.495, 19.702], [2.986, 0.332, 17.846], [4.643, 3.84, 23.396], [1.166, 4.255, 17.955], [0.85, 4.488, 15.774], [9.901, 1.448, 21.391], [2.896, 7.944, 22.974], [3.027, 8.239, 17.656], [9.871, 0.148, 17.753], [4.479, 2.891, 19.4], [8.096, 0.294, 19.662], [8.143, 3.842, 23.397], [8.198, 5.578, 19.688], [9.897, 9.419, 21.588], [6.345, 8.369, 17.746], [2.921, 5.515, 17.911], [6.394, 4.166, 21.582], [4.685, 9.557, 18.097], [1.647, 9.706, 15.886], [4.646, 6.647, 23.341], [2.894, 6.696, 21.388], [9.905, 6.698, 21.389], [4.724, 5.551, 19.716], [8.143, 5.281, 21.87], [8.413, 8.102, 18.994], [2.892, 4.168, 21.586], [8.145, 0.03, 21.875], [4.647, 9.089, 23.399], [8.143, 9.091, 23.4], [1.147, 9.094, 23.405], [4.68, 4.383, 18.052], [4.978, 1.61, 13.062], [7.819, 8.378, 13.743], [4.666, 6.628, 15.854], [10.449, 6.49, 15.789], [6.272, 0.396, 17.828], [4.384, 9.428, 15.928], [10.56, 1.194, 12.77], [1.377, -0.103, 13.359], [0.302, 9.272, 14.578], [9.118, 3.114, 12.544], [3.844, 4.726, 14.413], [2.864, 3.194, 17.04], [8.281, 3.46, 15.858], [3.447, 7.805, 15.755], [1.269, 9.691, 17.922], [9.37, 0.101, 14.117], [6.679, 7.347, 11.605], [3.035, 10.352, 14.522], [9.659, 3.662, 14.575], [9.795, 8.087, 16.232], [0.912, 2.543, 14.122], [0.31, 7.399, 13.804], [3.824, 1.751, 14.638]]}, "run_times": ["melt and quench of 2 cells with the learned potential PET-MAD, 64 runs (167 atoms): 2,486 to 5,265 s each on 4 vCPUs (AMD EPYC, Intel Xeon).", "r²SCAN relaxation, 127 runs (167 atoms): 100 to 968 s each on 16 vCPUs (AMD EPYC, Intel Xeon).", "HSE06 single point, 4 runs (167 atoms): 435 to 449 s each on 16 vCPUs (AMD EPYC)."]}